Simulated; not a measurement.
{"formula": "Li2PbSnI6", "space_group": "R3", "property": "electric field gradients and quadrupole couplings", "method": {"name": "r²SCAN+rVV10", "program": "dft", "known_error": "In our tests on 74 crystals, 83 quadrupole couplings of various elements lay typically 10% from the measured ones, and within 25% four times in five, though small ones can be far off."}, "notes": ["The gradients are for atoms at rest. Vzz is the tensor's principal value of largest size. A coupling is the size of eQVzz/h, for the isotope's tabulated quadrupole moment Q (Stone, IAEA, INDC(NDS)-0833, 2021). A site's number counts its element's sites in the structure's order.", "Spin–orbit coupling is left out, which can move the gradients at and beside Pb, Sn and I. In our tests it moved some heavy elements' by next to nothing, and Bi's in Bi₂Se₃ by over half.", "We haven't compared a gradient at Pb with measurement, so the known error doesn't cover it.", "The remaining notes are on the crystal's structure and ground state.", "Without spin–orbit coupling, the gap in r²SCAN+rVV10 of a halide of Tl or Pb is typically about 10% too narrow.", "With spin–orbit coupling a gap in r²SCAN+rVV10 is usually too narrow, so it needn't be nearer the real one than the gap without."], "structure": {"cell": {"a": 7.738, "c": 20.94}, "sites": [["Li", "3a", 0, 0, 0], ["Li", "3a", 0, 0, 0.4962], ["Pb", "3a", 0, 0, 0.1859], ["Sn", "3a", 0, 0, 0.6833], ["I", "9b", 0.002, 0.371, 0.7538], ["I", "9b", 0.0038, 0.6261, 0.2549]], "relaxed_in": "r²SCAN+rVV10", "starting_structure": "a calculated one from the Alexandria database"}, "values": {"sites": {"Li1": {"Vzz_1e21_V_per_m2": 0.006, "asymmetry": 0.0, "isotope": "7Li", "quadrupole_coupling_size_MHz": 0.0061, "highest_NQR_line_MHz": 0.003}, "Li2": {"Vzz_1e21_V_per_m2": 0.005, "asymmetry": 0.0, "isotope": "7Li", "quadrupole_coupling_size_MHz": 0.0052, "highest_NQR_line_MHz": 0.0026}, "Pb": {"Vzz_1e21_V_per_m2": 1.0, "asymmetry": 0.0}, "Sn": {"Vzz_1e21_V_per_m2": -0.176, "asymmetry": 0.0}, "I1": {"Vzz_1e21_V_per_m2": 21.1, "asymmetry": 0.66, "Vzz_axis": "at 75° to its shortest bond (to Li)", "isotope": "127I", "quadrupole_coupling_size_MHz": 351, "highest_NQR_line_MHz": 98.3}, "I2": {"Vzz_1e21_V_per_m2": 22.1, "asymmetry": 0.62, "Vzz_axis": "at 80° to its shortest bond (to Li)", "isotope": "127I", "quadrupole_coupling_size_MHz": 368, "highest_NQR_line_MHz": 104}}}, "ground_state": {"method": "r²SCAN+rVV10", "program": "dft", "energy_above_hull_meV_per_atom": 26, "magnetic_order": "none"}, "notes_on_the_results": {"notes": ["By Löwdin's projections, I1's p orbital along the axis of Vzz holds 1.67 electrons, and the two across it 1.87 each on average; I2's p orbital along the axis of Vzz holds 1.66 electrons, and the two across it 1.87 each on average. These counts move charge from anions to cations, so they compare only between sites with like neighbours, and to about 0.03 electron. In our tests such counts followed large changes of a gradient, but not always those of about 10%."]}, "run_times": {"this_property": ["r²SCAN+rVV10 single point with electric field gradients (10 atoms, 5×5×5 k-mesh): 56 s on 4 vCPUs (Intel Xeon).", "r²SCAN+rVV10 single point (10 atoms, 5×5×5 k-mesh): 66 s on 4 vCPUs (Intel Xeon).", "Together these used 8.1 vCPU-minutes."]}}